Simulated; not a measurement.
{"formula": "Mo1.476Nb0.524C", "space_group": "P-31m", "property": "random alloy", "of": {"alloy": "(Mo1-xNbx)2C", "x": 0.262}, "method": {"name": "r²SCAN on a special quasirandom cell of 63 atoms, at 0 K and without the entropy of mixing", "program": "The DFT code, and icet 4.0 for the arrangement", "known_error": "We have no test on such alloys, and in our tests on eight alloys of two metals, the mixing energy missed the measured or fitted one by 17 meV per atom on average, and by 48 in Cu–Au."}, "notes": ["Neither end member was found to have moments, and the cell was calculated without spin.", "The distances are means over each shared site's 3 nearest atoms.", "The formation energy is relative to bcc Nb, bcc Mo and graphite."], "structure": {"cell": {"a": 5.255, "c": 4.823}, "sites": [[{"Mo": 0.738, "Nb": 0.262}, "6k", 0.3356, 0, 0.2476], ["C", "1a", 0, 0, 0], ["C", "2d", "1/3", "2/3", 0.5]], "relaxed_in": "r²SCAN", "starting_structure": "one between the relaxed Mo2C and Nb2C, both begun in the structure of Mo2C, which is a calculated one from the Open Quantum Materials Database"}, "values": {"mixing_energy_meV_per_atom": -24.8, "interaction_parameter_eV_per_shared_site": -0.192, "formation_energy_eV_per_atom": -0.258, "density_g_per_cm3": 8.74, "volume_Å3_per_atom": 12.81, "volume_above_vegards_law_percent": -0.3, "mean_nearest_neighbour_distances_Å": {"Mo–C": 2.12, "Nb–C": 2.16}}, "ground_state": {"method": "r²SCAN", "program": "dft", "energy_above_hull_meV_per_atom": 41}, "notes_on_the_results": {"notes": ["Among measured and predicted phases the hull is of Mo2C (Pbcn), Nb6C5 (C2/m) and Mo, and lies 66 meV per atom below the end members in this structure, from which the mixing energy is taken.", "The mixing energy takes the end members on the cell's own k-points, and would be −24.9 meV per atom with them on their usual meshes. In our tests on small cells of metals, the k-points left errors of up to 4 meV per atom in the mixing energy.", "The structure is the supercell's average, in Mo2C's symmetry, and the atoms lie up to 0.08 Å from its sites. A learned potential took the relaxation's first steps, and DFT finished it."]}, "run_times": {"this_property": ["r²SCAN single point, 12 runs: from 4 s (9 atoms, 324 k-points, light settings) to 28 s (9 atoms, 324 k-points, spin-polarised, light settings) on 4 vCPUs, summing to 2.8 min.", "r²SCAN relaxation, 2 runs (9 atoms): 16 s (392 k-points, 5 steps) and 16 s (1,100 k-points, 4 steps) on 4 vCPUs.", "r²SCAN single point with band energies (9 atoms, 8×8×8 k-mesh, bands at 266 k-points): 14 s on 4 vCPUs (Intel Xeon 6975P-C).", "The learned potential PET-MAD, first guess at the structure, which DFT may not use (9 atoms): 11 s on 4 vCPUs (AMD EPYC).", "r²SCAN single point, 7 runs (9 atoms): from 8 s (7×7×7 k-mesh, light settings) to 71 s (1,050 k-points) on 4 vCPUs (Intel Xeon), summing to 3.1 min.", "r²SCAN single point (63 atoms, 150 k-points): 2.5 min on 16 vCPUs (Intel Xeon).", "r²SCAN relaxation, 2 runs (6 steps): 8 s (9 atoms, 392 k-points) and 5.0 min (63 atoms, 60 k-points) on 16 vCPUs (Intel Xeon).", "r²SCAN single point with band energies (9 atoms, 392 k-points, bands at 216 k-points): 9 s on 16 vCPUs (Intel Xeon).", "The learned potential PET-MAD, relaxations of the shaken end members, with the choice of their supercell (63 atoms): 40 s on 4 vCPUs (AMD EPYC).", "icet and the learned potential PET-MAD, search for a special quasirandom structure, and its relaxation to start DFT from (63 atoms): 29 s on 4 vCPUs (AMD EPYC).", "Together these used 2.6 vCPU-hours.", "Its runs, timed or not, include those on its pure end members."]}}